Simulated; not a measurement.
{"layers_of": "NH2", "formula": "H2N", "series": "Only the coverage changes.", "face": "CoSi₂(111)", "about": "Part of a network of reactions for the thermal atomic layer deposition of CoSi2 on itself. The slab was cut from the crystal at rev-vdW-DF2's lattice (a = 5.349 Å), and is 10.7 Å thick, with its lowest 50% of atoms held and Si outermost. In rev-vdW-DF2 it had the lowest surface energy of 18 endings of 9 low-index faces that aren't polar, each in its smallest cell, at chemical potentials midway between those of the film's equilibria with its two neighbouring solids. In rev-vdW-DF2's tests of this slab with Cl, CO and an adatom, a finer k-mesh than the energies' moved an energy of adsorption by up to 0.02 eV (1.6%), a wider cell (where the site was the same) by 0.01 eV (1.2%), and more held layers by 0.09 eV (7.5%), where the percentages are of those energies' mean size.", "method": "Plane-wave PAW DFT in our DFT code. rev-vdW-DF2 made the structures and vibrations, from starts that learned potentials proposed, and r²SCAN+rVV10, optB88-vdW and RPBE are single points on those structures. optB88-vdW is close kin to rev-vdW-DF2, so their agreement shows little. RPBE has no dispersion, so it binds large fragments too weakly, to the slab and to each other. A star marks what is adsorbed. Energies are electronic, with no zero-point energy unless they say so. PET-MAD ran with D3 dispersion. The slab is Co36Si72, with its lowest 54 atoms held, in a cell of 1.12 nm² by 27.5 Å, with a dipole correction. Its k-mesh is 2×2 shifted for structures and 3×3 shifted for energies, which are extrapolated from a Gaussian smearing of 0.2 eV. Each energy had a search for lower electronic states. rev-vdW-DF2's also tested for a magnet, and the other methods have spin only where it found one. Each layer is the lowest that was found with every copy whole and touching the slab, and with no atom of the slab over about 1.8 Å from its site. It has to repeat with the cell, so an order that doesn't fit is missed. Copies may not come within bonding distance, of about 1.25 single bonds, except by metal, Si or B atoms, or as bare P. Nothing here tests a layer against breaking up, or against a compound of the film.", "known_errors": ["Against 9 binding energies of H, O and small molecules on Ru, Rh and Ir, derived from measurements, the mean absolute error was 0.33 eV (29% of the mean size) in rev-vdW-DF2, 0.49 (43%) in r²SCAN+rVV10, 0.33 (29%) in optB88-vdW and 0.29 (25%) in RPBE. In rev-vdW-DF2, all of them were too strong. RPBE's error is mostly that of NH₃ and two alkanes, which it binds too weakly or not at all. In rev-vdW-DF2, 7 differences between them of over 0.2 eV (0.61 on average) were 25% off, and 100% had the right sign. So rev-vdW-DF2 missed our pass mark (0.2 eV and 25%, with differences under 50% off and 85% right in sign). Trends between faces are barely tested. No measured case had a halogen, a precursor or a large ligand, or was on Mo or a compound.", "Against the 7 densest layers seen in vacuum on Ru and Rh, the mean absolute error was 0.10 of a layer (17% of the mean size) in rev-vdW-DF2, 0.14 (23%) in r²SCAN+rVV10, 0.10 (17%) in optB88-vdW and 0.08 (14%) in RPBE. Ours end where one more molecule binds by under 30 kT, partly at assumed temperatures, and Cl's and Br's were 56% and 31% too dense in rev-vdW-DF2, though slow sticking may limit the measured ones. Against 2 measured falls of binding with coverage on Ru, the mean absolute error was 0.18 eV (41% of the mean size) in rev-vdW-DF2, 0.15 (34%) in r²SCAN+rVV10, 0.18 (40%) in optB88-vdW and 0.07 (16%) in RPBE. So rev-vdW-DF2 met our pass mark (20% in the layers, and 0.2 eV and 50% in the falls). No measured case was of a large ligand, or on Mo or a compound.", "For 42 random fragments and faces, a search twice as long from another seed differed by 0.010 eV a copy on average over 216 counts (4% of their mean change with coverage), and 0.24 at worst, where no atom of the slab had moved by over 0.8 Å. Where one had, it was 0.037 eV a copy on average over 69 counts (11% of their mean change with coverage), and 0.23 at worst.", "In 54 random cases with no spin in the narrower cells, VASP's r²SCAN+rVV10 gave the changes in a copy's mean energy with coverage within 0.011 eV of this program's on average (2.4% of their mean size), and 0.05 eV at worst."], "search": "At each count the learned potential PET-MAD began 64 to 112 relaxations, of ordered and random arrangements and of changes to the lowest. Another learned potential also ranked the lowest, with short anneals. DFT relaxed up to 4 of each count, and a lower one may exist.", "reaction": "NH3(g) → NH2* + 0.5 H2(g)", "how_to_read": "A further copy's energy is the mean for those added since the row before. Structures have z from the clean slab's highest atom. Distances between copies leave out H. Only the last listed copy vibrates, with everything else still, and it needn't be a typical one.", "clean_face_in_rev-vdW-DF2": {"sides_Å": [[11.35, 0.0], [-5.67, 9.83]], "repeats_of_its_smallest_cell": 9, "work_function_eV": 5.15, "highest_atoms_Å": "Si 0.03 2.17 -1.44; Si -1.86 5.44 -1.44; Si -3.75 8.72 -1.44; Si 3.81 2.17 -1.44; Si 1.92 5.44 -1.44; Si 0.03 8.72 -1.44; Si 7.59 2.17 -1.44; Si 5.70 5.44 -1.44; Si 3.81 8.72 -1.44; Co 1.92 1.08 -0.68; Co 0.03 4.35 -0.68; Co -1.86 7.63 -0.68; Co 5.70 1.08 -0.68; Co 3.81 4.35 -0.68; Co 1.92 7.63 -0.68; Co 9.48 1.08 -0.68; Co 7.59 4.35 -0.68; Co 5.70 7.63 -0.68; Si 11.37 -0.01 0.00; Si 9.48 3.26 0.00; Si 7.59 6.54 0.00; Si 3.80 -0.01 0.00; Si 1.91 3.26 0.00; Si 0.02 6.54 0.00; Si 7.59 -0.01 0.00; Si 5.70 3.26 0.00; Si 3.80 6.54 0.00"}, "layers": [{"copies": 1, "per_nm²": 0.9, "each_further_copy_eV": {"rev-vdW-DF2": -0.86, "r²SCAN+rVV10": -1.07, "optB88-vdW": -0.85, "RPBE": -0.41, "range": "0.66 eV, 83% of their mean size (0.22 eV without RPBE)", "signs": "agree"}, "in_rev-vdW-DF2": {"copies_by_their_bonds": {"N to 1 Co and 1 Si": 1}, "bonds_to_the_slab_Å": {"N–Co": "2.08", "N–Si": "1.79"}, "mean_bader_charge_e": -0.63, "work_function_eV": 4.62, "largest_move_of_a_slab_atom_Å": 0.18, "the_last_copy's_wavenumbers_cm-1": "165 302 570 675 737 766 1512 3354 3448", "structure_Å": "N 7.58 5.39 1.28; H 8.41 5.27 1.85; H 6.73 5.27 1.85"}}, {"copies": 4, "per_nm²": 3.6, "each_further_copy_eV": {"rev-vdW-DF2": -0.7, "r²SCAN+rVV10": -0.9, "optB88-vdW": -0.69, "RPBE": -0.24, "range": "0.66 eV, 104% of their mean size (0.21 eV without RPBE)", "signs": "agree"}, "mean_of_all_copies_eV": {"rev-vdW-DF2": -0.74, "r²SCAN+rVV10": -0.94, "optB88-vdW": -0.73, "RPBE": -0.28}, "in_rev-vdW-DF2": {"copies_by_their_bonds": {"N to 1 Co and 1 Si": 4}, "bonds_to_the_slab_Å": {"N–Co": "2.07 to 2.10", "N–Si": "1.79 to 1.80"}, "to_the_nearest_other_copy_Å": "3.76 to 4.96", "mean_bader_charge_e": -0.65, "work_function_eV": 3.27, "largest_move_of_a_slab_atom_Å": 0.21, "the_last_copy's_wavenumbers_cm-1": "167 294 557 667 709 762 1503 3350 3446", "structure_Å": "N 8.56 0.56 1.27; H 8.24 1.37 1.82; H 9.09 -0.09 1.85; N 0.92 3.87 1.25; H 1.23 4.67 1.80; H 0.37 3.22 1.82; N 6.53 7.09 1.27; H 6.01 6.39 1.81; H 6.82 7.86 1.87; N 4.79 0.56 1.23; H 5.28 -0.13 1.81; H 4.49 1.36 1.79"}}, {"copies": 6, "per_nm²": 5.4, "each_further_copy_eV": {"rev-vdW-DF2": -0.62, "r²SCAN+rVV10": -0.74, "optB88-vdW": -0.64, "RPBE": -0.12, "range": "0.62 eV, 117% of their mean size (0.12 eV without RPBE)", "signs": "agree"}, "mean_of_all_copies_eV": {"rev-vdW-DF2": -0.7, "r²SCAN+rVV10": -0.88, "optB88-vdW": -0.7, "RPBE": -0.23}, "in_rev-vdW-DF2": {"copies_by_their_bonds": {"N to 1 Co and 1 Si": 5, "N to 1 Si": 1}, "bonds_to_the_slab_Å": {"N–Co": "2.08 to 2.12", "N–Si": "1.79 to 1.82"}, "to_the_nearest_other_copy_Å": "2.93 to 3.75", "mean_bader_charge_e": -0.68, "work_function_eV": 3.02, "largest_move_of_a_slab_atom_Å": 0.17, "the_last_copy_is_bonded": "N to 1 Co and 1 Si", "the_last_copy's_wavenumbers_cm-1": "190 272 549 608 622 705 1505 3364 3462", "structure_Å": "N 0.82 3.77 1.22; H 1.02 4.57 1.82; H 0.35 3.02 1.73; N 6.54 7.15 1.24; H 6.83 7.94 1.82; H 6.03 6.45 1.80; N 0.03 6.52 1.86; H -0.71 5.94 2.27; H -0.09 7.45 2.27; N 2.79 7.24 1.21; H 2.15 6.72 1.82; H 3.20 8.04 1.71; N 8.49 3.90 1.26; H 7.95 3.30 1.88; H 8.84 4.72 1.76; N 6.55 0.53 1.27; H 6.80 1.29 1.90; H 5.98 -0.16 1.76"}}, {"copies": 9, "per_nm²": 8.1, "each_further_copy_eV": {"rev-vdW-DF2": -0.63, "r²SCAN+rVV10": -0.71, "optB88-vdW": -0.67, "RPBE": -0.14, "range": "0.57 eV, 106% of their mean size (0.08 eV without RPBE)", "signs": "agree"}, "mean_of_all_copies_eV": {"rev-vdW-DF2": -0.67, "r²SCAN+rVV10": -0.82, "optB88-vdW": -0.69, "RPBE": -0.2}, "in_rev-vdW-DF2": {"copies_by_their_bonds": {"N to 1 Co and 1 Si": 6, "N to 1 Si": 3}, "bonds_to_the_slab_Å": {"N–Co": "2.10", "N–Si": "1.80 to 1.82"}, "to_the_nearest_other_copy_Å": "2.93", "mean_bader_charge_e": -0.7, "work_function_eV": 2.82, "largest_move_of_a_slab_atom_Å": 0.14, "the_last_copy_is_bonded": "N to 1 Co and 1 Si", "the_last_copy's_wavenumbers_cm-1": "228 285 562 668 722 755 1521 3299 3415", "structure_Å": "N 8.46 3.93 1.21; H 7.83 3.38 1.81; H 8.82 4.74 1.72; N 2.78 0.66 1.21; H 2.15 0.11 1.81; H 3.14 1.47 1.72; N 11.35 -0.01 1.87; H 10.55 -0.50 2.28; H 11.34 0.93 2.28; N 2.78 7.21 1.21; H 2.15 6.66 1.81; H 3.14 8.02 1.72; N 5.68 3.27 1.87; H 4.88 2.77 2.28; H 5.67 4.21 2.28; N 6.50 0.53 1.21; H 6.66 1.35 1.81; H 5.98 -0.19 1.72; N 6.50 7.08 1.21; H 6.66 7.90 1.81; H 5.98 6.36 1.72; N 0.00 6.54 1.87; H -0.80 6.05 2.28; H 0.00 7.48 2.28; N 0.82 3.81 1.21; H 0.30 3.09 1.72; H 0.99 4.63 1.81"}}, {"copies": 11, "per_nm²": 9.9, "mean_of_all_copies_eV": {"rev-vdW-DF2": -0.6, "r²SCAN+rVV10": -0.7, "optB88-vdW": -0.65, "RPBE": -0.14}, "in_rev-vdW-DF2": {"copies_by_their_bonds": {"N to 1 Si": 8, "N to 1 Co and 1 Si": 3}, "bonds_to_the_slab_Å": {"N–Co": "2.03 to 2.08", "N–Si": "1.75 to 1.82"}, "to_the_nearest_other_copy_Å": "2.61 to 3.30", "mean_bader_charge_e": -0.73, "work_function_eV": 3.18, "largest_move_of_a_slab_atom_Å": 1.38, "the_last_copy_is_bonded": "N to 1 Co and 1 Si", "the_last_copy's_wavenumbers_cm-1": "254 300 585 704 763 782 1543 3275 3410", "structure_Å": "N -3.14 10.30 2.82; H -2.71 9.95 3.68; H -4.15 10.39 2.93; N 3.53 6.24 1.69; H 2.60 5.93 1.98; H 4.23 5.74 2.25; N 7.65 5.87 1.73; H 6.74 5.66 2.15; H 8.32 5.12 2.00; N 1.61 3.23 1.73; H 2.16 2.68 2.39; H 1.42 4.19 2.03; N 1.91 9.00 1.79; H 2.16 9.83 2.33; H 2.54 8.23 2.06; N -2.08 8.10 1.26; H -1.20 7.92 1.76; H -2.77 7.48 1.73; N 9.58 3.19 1.69; H 8.96 2.57 2.23; H 10.55 3.04 2.02; N 5.63 3.27 1.67; H 6.47 3.55 2.17; H 4.79 3.71 2.06; N 0.30 6.08 1.68; H 0.58 6.96 2.13; H -0.45 5.63 2.20; N 4.92 0.52 1.37; H 5.08 1.45 1.80; H 5.51 -0.14 1.89; N 5.66 8.20 1.24; H 6.47 8.04 1.85; H 4.79 7.94 1.71"}}, {"copies": 13, "per_nm²": 11.7, "mean_of_all_copies_eV": {"rev-vdW-DF2": -0.54, "r²SCAN+rVV10": -0.61, "optB88-vdW": -0.6, "RPBE": -0.05}, "in_rev-vdW-DF2": {"copies_by_their_bonds": {"N to 1 Si": 9, "N to 1 Co and 1 Si": 4}, "bonds_to_the_slab_Å": {"N–Co": "2.00 to 2.04", "N–Si": "1.77 to 1.84"}, "to_the_nearest_other_copy_Å": "2.63 to 3.14", "mean_bader_charge_e": -0.73, "work_function_eV": 3.07, "largest_move_of_a_slab_atom_Å": 1.42, "the_last_copy_is_bonded": "N to 1 Si", "the_last_copy's_wavenumbers_cm-1": "206 240 519 554 729 889 1486 3288 3386", "structure_Å": "N 1.84 9.37 1.73; H 2.59 8.72 2.02; H 1.86 10.18 2.36; N 7.20 6.56 1.62; H 6.66 7.42 1.84; H 6.67 5.74 1.93; N 0.50 6.44 1.75; H 0.72 7.35 2.16; H -0.19 5.91 2.30; N 5.99 3.46 1.85; H 6.92 3.60 2.26; H 5.32 4.07 2.32; N 0.69 2.60 2.22; H 1.40 2.17 2.83; H 0.33 3.45 2.66; N 9.43 2.04 1.17; H 10.27 1.87 1.75; H 8.60 1.79 1.71; N 4.93 0.84 1.34; H 5.12 1.73 1.83; H 5.53 0.14 1.80; N -2.95 10.43 2.95; H -2.20 10.25 3.63; H -3.78 9.91 3.25; N 9.38 4.57 2.27; H 8.81 5.41 2.37; H 9.32 3.98 3.10; N -1.98 8.34 1.30; H -1.10 8.19 1.81; H -2.67 7.75 1.79; N 3.69 6.83 1.72; H 2.77 6.59 2.11; H 4.44 6.44 2.30; N 2.90 3.85 1.06; H 3.43 3.26 1.72; H 2.62 4.69 1.58; N 5.62 9.31 1.77; H 4.78 8.77 2.00; H 5.68 10.15 2.35"}}, {"copies": 14, "per_nm²": 12.6, "mean_of_all_copies_eV": {"rev-vdW-DF2": -0.44, "r²SCAN+rVV10": -0.49, "optB88-vdW": -0.5, "RPBE": 0.08}, "in_rev-vdW-DF2": {"copies_by_their_bonds": {"N to 1 Si": 9, "N to 1 Co and 1 Si": 5}, "bonds_to_the_slab_Å": {"N–Co": "2.00 to 2.04", "N–Si": "1.77 to 1.84"}, "to_the_nearest_other_copy_Å": "2.60 to 3.01", "mean_bader_charge_e": -0.72, "work_function_eV": 2.96, "largest_move_of_a_slab_atom_Å": 1.52, "the_last_copy_is_bonded": "N to 1 Co and 1 Si", "the_last_copy's_wavenumbers_cm-1": "333 421 585 691 936 1027 1585 3090 3318", "structure_Å": "N 0.70 3.65 3.04; H 0.91 4.46 3.61; H 0.94 2.81 3.57; N 5.77 3.32 1.87; H 5.47 4.22 2.27; H 6.64 3.05 2.34; N 1.56 1.84 1.31; H 0.78 1.26 1.67; H 2.33 1.62 1.95; N 1.17 6.55 2.36; H 2.10 6.24 2.64; H 0.48 6.30 3.07; N 5.08 0.58 1.08; H 5.65 -0.05 1.66; H 4.97 1.44 1.65; N 7.15 6.77 1.74; H 7.16 5.86 2.22; H 7.84 7.37 2.21; N -2.70 9.34 2.22; H -3.69 9.36 2.47; H -2.16 9.76 2.98; N -2.01 4.59 2.17; H -1.25 4.22 2.76; H -2.90 4.46 2.65; N 2.13 9.30 1.96; H 2.13 10.09 2.61; H 1.72 8.45 2.39; N 5.46 9.50 1.63; H 5.91 8.61 1.90; H 4.47 9.43 1.91; N -1.04 7.07 1.10; H -1.57 6.29 1.56; H -0.98 7.80 1.83; N 9.28 2.07 1.02; H 9.99 1.80 1.71; H 8.37 1.95 1.48; N 4.10 6.64 1.67; H 5.11 6.69 1.87; H 3.65 7.48 2.06; N 3.02 4.02 1.34; H 3.28 4.93 1.76; H 3.57 3.32 1.86"}}, {"copies": 15, "per_nm²": 13.5, "mean_of_all_copies_eV": {"rev-vdW-DF2": -0.3, "r²SCAN+rVV10": -0.37, "optB88-vdW": -0.35, "RPBE": 0.24}, "in_rev-vdW-DF2": {"copies_by_their_bonds": {"N to 1 Si": 8, "N to 1 Co and 1 Si": 6, "N to 1 Co and 2 Si": 1}, "bonds_to_the_slab_Å": {"N–Co": "1.96 to 2.11", "N–Si": "1.78 to 2.25"}, "to_the_nearest_other_copy_Å": "2.59 to 2.92", "mean_bader_charge_e": -0.72, "work_function_eV": 2.65, "largest_move_of_a_slab_atom_Å": 1.49, "the_last_copy_is_bonded": "N to 1 Si", "the_last_copy's_wavenumbers_cm-1": "284 302 476 510 620 779 1478 3378 3488", "structure_Å": "N 6.12 3.24 1.80; H 6.79 2.60 2.24; H 6.40 4.19 2.08; N 0.51 6.69 1.70; H 0.84 7.63 1.97; H -0.10 6.30 2.43; N -1.96 8.13 1.20; H -1.07 7.94 1.68; H -2.67 7.55 1.68; N 0.51 1.17 1.40; H -0.12 1.96 1.50; H 0.75 0.71 2.29; N 2.16 2.57 3.18; H 2.72 3.28 3.64; H 1.26 2.51 3.66; N 1.92 9.24 1.72; H 2.00 10.07 2.31; H 2.69 8.60 1.98; N -3.07 9.66 2.96; H -2.72 8.87 3.50; H -3.11 10.52 3.52; N 5.68 8.38 1.15; H 6.49 8.35 1.77; H 4.82 8.17 1.68; N 4.98 0.65 1.35; H 5.03 1.55 1.85; H 5.62 0.01 1.84; N 3.51 6.72 1.72; H 2.55 6.56 2.06; H 4.19 6.32 2.38; N 3.53 3.83 1.30; H 4.37 3.46 1.79; H 3.31 4.71 1.79; N -1.78 4.19 2.19; H -1.66 5.18 2.40; H -2.35 3.76 2.92; N 9.07 1.91 1.02; H 9.53 1.54 1.86; H 8.06 1.82 1.17; N 0.86 3.97 1.22; H 0.10 3.85 1.91; H 1.25 4.88 1.50; N 7.43 6.22 1.69; H 6.48 6.36 2.03; H 7.85 5.39 2.10"}}, {"copies": 18, "per_nm²": 16.1, "mean_of_all_copies_eV": {"rev-vdW-DF2": 0.0, "r²SCAN+rVV10": -0.05, "optB88-vdW": -0.05, "RPBE": 0.59}, "in_rev-vdW-DF2": {"copies_by_their_bonds": {"N to 1 Co and 1 Si": 8, "N to 1 Si": 8, "N to 2 Si": 1, "N to 1 Co and 2 Si": 1}, "bonds_to_the_slab_Å": {"N–Co": "1.99 to 2.09", "N–Si": "1.75 to 2.37"}, "to_the_nearest_other_copy_Å": "2.48 to 2.71", "mean_bader_charge_e": -0.72, "work_function_eV": 2.32, "largest_move_of_a_slab_atom_Å": 1.4, "the_last_copy_is_bonded": "N to 1 Co and 1 Si", "the_last_copy's_wavenumbers_cm-1": "317 483 668 701 903 1037 1570 3246 3328", "structure_Å": "N 1.94 2.03 0.97; H 0.99 1.88 1.35; H 2.52 1.86 1.80; N -3.16 7.33 1.05; H -2.64 7.04 1.89; H -3.79 8.09 1.38; N 6.02 9.72 1.79; H 6.76 10.25 2.24; H 5.28 9.58 2.49; N -0.02 7.88 2.28; H -0.93 8.15 2.68; H 0.39 7.19 2.91; N 4.55 3.44 1.04; H 4.02 2.57 1.08; H 4.49 3.86 1.98; N 6.10 5.73 1.72; H 6.35 4.81 2.09; H 6.28 6.38 2.50; N 1.73 4.32 2.23; H 1.19 3.63 2.77; H 2.62 4.47 2.70; N 6.70 2.63 2.24; H 7.09 1.69 2.43; H 6.01 2.85 2.97; N 4.74 7.69 1.03; H 5.44 7.96 1.72; H 4.01 8.40 1.03; N 2.13 9.79 1.88; H 1.45 9.15 2.33; H 3.04 9.60 2.30; N -0.33 5.62 1.00; H -1.24 5.72 1.47; H 0.35 5.36 1.76; N 8.58 4.25 1.35; H 8.61 5.14 1.85; H 7.95 3.66 1.97; N 3.92 5.76 3.04; H 3.11 6.12 3.54; H 4.74 5.82 3.64; N -0.72 3.38 2.97; H -0.51 4.26 3.46; H -1.45 2.91 3.51; N 2.38 6.88 1.18; H 2.35 7.62 1.89; H 1.80 6.12 1.57; N 9.58 1.77 1.22; H 10.27 1.21 1.75; H 8.69 1.65 1.72; N 3.16 -0.22 2.54; H 2.39 -0.69 3.02; H 3.83 0.15 3.21; N 5.13 0.58 1.16; H 5.14 1.33 1.85; H 5.65 -0.17 1.63"}}, {"copies": 19, "per_nm²": 17.0, "mean_of_all_copies_eV": {"rev-vdW-DF2": 0.07, "r²SCAN+rVV10": 0.04, "optB88-vdW": 0.02, "RPBE": 0.66}, "in_rev-vdW-DF2": {"copies_by_their_bonds": {"N to 1 Co and 1 Si": 9, "N to 1 Si": 9, "N to 2 Si": 1}, "bonds_to_the_slab_Å": {"N–Co": "2.00 to 2.08", "N–Si": "1.75 to 2.09"}, "to_the_nearest_other_copy_Å": "2.49 to 2.82", "mean_bader_charge_e": -0.73, "work_function_eV": 2.52, "largest_move_of_a_slab_atom_Å": 1.56, "the_last_copy_is_bonded": "N to 1 Si", "the_last_copy's_wavenumbers_cm-1": "247 294 412 517 644 821 1545 3329 3416", "structure_Å": "N 4.55 7.45 0.95; H 3.64 7.81 0.59; H 4.75 7.99 1.79; N 6.35 0.42 1.28; H 6.55 1.15 1.98; H 5.58 -0.10 1.70; N 1.15 1.73 1.12; H 0.22 1.44 1.43; H 1.84 1.36 1.78; N 7.16 3.24 1.14; H 7.64 2.35 1.00; H 7.40 3.53 2.09; N 5.13 2.87 2.54; H 5.87 2.49 3.13; H 4.25 2.78 3.05; N 2.30 6.29 1.11; H 1.90 6.61 2.00; H 1.73 5.48 0.84; N 0.97 4.00 2.76; H 0.07 3.79 3.20; H 1.68 3.60 3.38; N -0.50 5.58 1.00; H -1.50 5.33 1.05; H -0.06 5.34 1.91; N 6.07 5.70 2.11; H 5.97 4.79 2.59; H 6.05 6.40 2.87; N -0.52 7.86 2.35; H 0.35 7.98 2.90; H -1.15 7.25 2.88; N -2.86 5.38 2.90; H -1.87 5.55 3.08; H -3.38 5.69 3.73; N 3.73 5.59 3.07; H 4.34 5.14 3.75; H 2.76 5.46 3.35; N 3.44 0.31 1.87; H 4.02 1.08 2.23; H 3.87 -0.52 2.34; N 2.95 3.45 1.08; H 3.19 2.46 1.10; H 3.23 3.85 2.00; N -3.21 7.42 0.99; H -2.97 7.96 1.83; H -4.07 7.84 0.59; N 9.07 0.43 1.18; H 9.83 0.02 1.75; H 8.88 1.30 1.71; N -5.27 9.31 1.90; H -4.43 9.76 2.28; H -5.10 8.33 2.12; N -1.66 2.92 1.90; H -0.95 2.39 2.40; H -2.03 3.67 2.50; N 2.17 8.54 2.87; H 2.26 9.33 3.52; H 2.90 7.87 3.12"}}], "denser_layers": "The search stopped once further copies bound over 3.5 eV more weakly than a lone one on PET-MAD. The last rows may lie past any real saturation.", "lower_structures": ["In rev-vdW-DF2, with 15 in the cell, a start in which one of the slab's atoms left its site ended 0.41 eV a cell lower, so that layer is at best metastable."], "whether_the_methods_agree_on_further_copies": {"margin_eV": 0.05, "on_each_member's_sign": {"agree": 4, "disagree": 0}, "on_each_pair's_order": {"agree": 3, "disagree": 0, "too_close_to_tell": 3}}, "doubts": ["Some of these results are doubtful; see the notes after them."], "notes_on_the_results": {"doubts": ["With 11, 13, 14, 15, 18, 19 in the cell, atoms of the slab move by up to 1.6 Å, which the listed structures don't show. So those energies include a lifting of atoms or a rebuilding of the face, which wasn't searched for itself. They can lie several eV a cell above the lowest, so no further copy's energy is listed between such a row and the next."]}, "run_times": ["a search for a fragment's layers with the learned potential PET-MAD (174 atoms): 5,707 s on 16 vCPUs (AMD EPYC).", "anneals by molecular dynamics, and relaxations with a learned potential, and not DFT, 10 runs (111 to 165 atoms): 75 to 135 s each on one shared H100.", "relaxations with a learned potential, and not DFT, 10 runs (111 to 165 atoms): 1 to 3 s each on one shared H100.", "rev-vdW-DF2 relaxation of a slab in our DFT code, 40 runs (108 to 165 atoms): 32 to 402 s each on 16 vCPUs (AMD EPYC, Intel Xeon).", "rev-vdW-DF2 single point on a slab in our DFT code, with a search for lower electronic states, 12 runs (108 to 165 atoms): 19 to 540 s each on 16 vCPUs (AMD EPYC).", "r²SCAN+rVV10 single point on a slab in our DFT code, with a search for lower electronic states, 11 runs (108 to 165 atoms): 115 to 492 s each on 16 vCPUs (AMD EPYC, Intel Xeon).", "optB88-vdW single point on a slab in our DFT code, with a search for lower electronic states, 11 runs (108 to 165 atoms): 45 to 96 s each on 16 vCPUs (AMD EPYC).", "RPBE single point on a slab in our DFT code, with a search for lower electronic states, 11 runs (108 to 165 atoms): 32 to 63 s each on 16 vCPUs (AMD EPYC).", "rev-vdW-DF2 force constants of an adsorbate by finite differences in our DFT code, 10 runs (111 to 165 atoms): 321 to 499 s each on 16 vCPUs (AMD EPYC, Intel Xeon)."]}